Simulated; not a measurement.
{"material": "amorphous SiO₂/largely crystalline HfO₂ with an oxide layer of 50% P and 50% V, at 10.9×10¹⁴ cations/cm²", "family": "thinner and thicker dipole layers between amorphous silica and largely crystalline hafnia", "design": {"dopant": "P", "codopant": "V", "share": 50, "cations": 12}, "added_cations_1e14_per_cm2": {"P": 5.44, "V": 5.44}, "method": "Learned potentials made this structure. NEP89 quenched the two films, and PET-MAD relaxed them, and then, with every mass set to 25 u, melted the middle of the stack at 5000 K, held it at 3200 K for 4.5 ps, cooled it to 1400 K in 9 ps and then to 100 K, and relaxed it. r²SCAN at 500 eV (PAW, Γ point, dipole correction) then relaxed it for up to 12 steps, towards 0.12 eV/Å. Atoms tagged 0 stayed where the potentials put them, and those tagged 2 moved as one body. The undoped stacks' and crystalline oxides' values were calculated beforehand in the DFT code, with the same PAW files. A threshold shift is the vacuum step of a blank, which is the same stack with a layer of HfO₂, less this stack's. In trials with P alone, at eight cations a cell, no chain of bonds joined the silica to the hafnia in 3 of 16 cells. The shift of such a cell is that of two separate faces with the oxide between them, and not of a bonded gate stack. The blank's layer has as many cations as this one. What HSE06 adds to the blank is taken from a blank with eight. No cell was tested for whether bonds still join the silica to the hafnia.", "check_against_measurements": "At this dose the method failed its check. With La, Al and Y, mean shifts from the blank were 0.37 V off, where predicting no shift gives 0.29, though the three came out in the measured order. From the stack with no layer, which wasn't the check's zero, they were 0.20 V off. The measured values were interpolated or scaled from other doses, and the other elements and quantities are unchecked at this one. No measured shift was compared for P. No measured shift was compared for V.", "limits": "There is no silicon channel, gate metal or fixed charge, and the layer was put at the interface by hand. The potentials have no explicit long-range electrostatics. PET-MAD's energies favour large dipoles more than r²SCAN's do, so it probably exaggerates differences between layers. The slab's free faces can set its gap. The melt's height is fixed by an assumed volume for each oxide, which the added thickness mostly repeats.", "note": "This is one small glass. Its step scatters from glass to glass by 0.6 to 1.2 V, depending on the layer, so only the mean of many is a prediction. A state's shares are as the DFT code divides it among the atoms, and another division would give other shares.", "zero_of_the_shifts": "The blank only adds HfO₂ to HfO₂, which should shift nothing, yet its vacuum step lies 0.41 ± 0.05 V from that of the stack with no layer, for an unknown cause. So the zero of these shifts is unsure by about that much, and those from the blank were mostly more negative than the measured ones.", "r2SCAN": {"vacuum_step_hafnia_less_silica_eV": -0.533, "slab_gap_eV": 0.802, "highest_filled_state_shares": {"O": 0.96, "Si": 0.0, "Hf": 0.04, "P": 0.0, "V": 0.0}, "lowest_empty_state_shares": {"O": 0.25, "Si": 0.0, "Hf": 0.01, "P": 0.01, "V": 0.74}, "threshold_shift_V": -1.21, "largest_force_left_eV_per_angstrom": 0.097, "dopants": {"P": {"effective_coordination_number": 3.95, "oxygen_bond_angstrom": 1.536, "share_of_its_oxygens_on_Si": 0.08, "share_of_its_oxygens_on_Hf": 0.58}, "V": {"effective_coordination_number": 4.03, "oxygen_bond_angstrom": 1.739, "share_of_its_oxygens_on_Si": 0.12, "share_of_its_oxygens_on_Hf": 0.5}}, "Si_O_Si_bridges": 45, "oxygens_on_one_Si": 6, "O_O_bonds": 0}, "structure_from_the_learned_potentials": {"cell_angstrom": [10.5, 10.5, 32.0], "elements": "O O O O Si O O Si Si Si O O Si O O O O Si Si O O O O O Si Si O Si O O O O O Si Si Si O Si Si Si Si O O O O O O Si O O O O O O O O O O Si Si Si O O Si O O Si O O O Si O O O O O Hf O O Hf O O O O Hf O O O O O O O Hf O Hf O Hf O O Hf O O Hf Hf Hf Hf O Hf Hf O O Hf O O Hf O O O O O O Hf Hf O Hf O O O O O Hf Hf Hf O O Hf O Hf O O Hf O O O O O O O P O O O O O O O O O O P O V P V O O O O O V P P P O O V O O O O O V V O O O", "tags": "101101000001100010010001011001010111111110001101100101011110111010010001211112222122122111112211122211121112211212122121211121121212222212211222111111111111111111111111111111111111111111", "positions_angstrom": [[2.363, 6.18, 10.375], [8.428, 9.501, 7.423], [1.191, 2.678, 9.62], [0.008, 6.406, 12.912], [6.46, 1.243, 5.946], [6.382, 5.61, 12.813], [7.334, 5.438, 5.663], [0.918, 10.482, 6.461], [5.293, 10.36, 8.191], [8.407, 6.592, 6.122], [3.147, 2.494, 6.029], [8.65, 4.606, 12.212], [5.793, 8.643, 10.458], [2.041, 4.934, 6.0], [6.105, 4.55, 7.913], [6.341, 0.931, 7.539], [5.299, 10.113, 9.8], [0.314, 2.493, 8.273], [7.405, 8.448, 8.118], [2.193, 10.433, 10.053], [0.814, 1.424, 7.183], [8.409, 8.034, 5.291], [5.873, 8.886, 7.73], [4.722, 5.074, 10.232], [0.693, 5.272, 6.867], [1.664, 9.645, 13.475], [4.526, 1.256, 11.417], [3.574, 0.929, 6.075], [9.287, 2.164, 8.666], [5.336, 2.661, 9.485], [3.861, 0.274, 7.55], [2.939, 10.034, 12.59], [2.281, 0.068, 5.562], [0.874, 9.674, 9.328], [0.21, 7.839, 13.591], [10.114, 5.231, 11.866], [6.743, 7.806, 14.384], [0.99, 6.599, 9.645], [9.008, 1.254, 10.02], [7.178, 4.201, 12.724], [2.996, 0.628, 11.361], [7.872, 6.982, 7.614], [10.147, 10.115, 5.512], [5.003, 0.852, 5.276], [5.884, 8.464, 12.055], [0.782, 8.173, 9.884], [0.218, 3.897, 7.532], [5.926, 1.934, 10.803], [1.982, 1.792, 11.888], [9.927, 5.966, 6.096], [1.153, 6.205, 8.095], [4.611, 7.642, 9.921], [7.592, 0.254, 5.286], [0.326, 9.192, 12.62], [3.555, 4.084, 8.04], [7.399, 1.187, 10.41], [4.611, 6.64, 14.735], [6.423, 3.08, 11.862], [0.779, 2.615, 11.205], [6.264, 4.364, 6.281], [3.915, 6.406, 10.707], [9.961, 10.43, 9.717], [10.232, 5.832, 10.36], [4.898, 4.13, 8.954], [9.788, 1.956, 11.283], [6.743, 2.852, 5.832], [3.355, 4.049, 6.414], [0.7, 4.038, 11.958], [0.94, 9.397, 7.665], [4.732, 4.597, 5.726], [8.635, 9.6, 5.814], [7.27, 8.405, 9.751], [4.599, 9.551, 24.908], [6.456, 8.706, 20.92], [0.204, 7.893, 19.985], [7.412, 5.438, 20.36], [7.089, 10.129, 19.307], [7.368, 0.805, 26.668], [2.07, 9.55, 24.702], [0.828, 2.552, 26.29], [7.367, 7.808, 26.68], [9.802, 6.058, 18.118], [7.367, 4.3, 26.674], [4.924, 4.306, 26.716], [4.266, 5.82, 16.569], [4.924, 7.8, 26.719], [4.603, 2.554, 24.903], [8.253, 7.842, 23.057], [8.82, 0.77, 23.053], [8.615, 4.264, 23.03], [3.334, 4.352, 23.086], [5.261, 8.916, 18.652], [6.073, 2.552, 26.297], [9.846, 9.551, 24.911], [7.999, 8.426, 15.699], [8.145, 4.283, 17.686], [9.267, 2.541, 22.204], [4.926, 0.804, 26.719], [7.319, 6.06, 24.719], [6.071, 9.551, 26.3], [6.088, 0.495, 22.557], [3.463, 7.923, 23.01], [9.954, 1.87, 18.518], [0.822, 6.052, 26.293], [2.647, 2.578, 22.249], [2.221, 9.401, 22.647], [8.474, 10.23, 20.662], [3.484, 7.802, 25.188], [6.067, 6.053, 26.3], [3.452, 7.789, 17.05], [0.691, 2.503, 22.169], [8.732, 7.804, 25.201], [7.146, 2.483, 21.339], [7.317, 9.553, 24.715], [7.745, 6.001, 22.489], [4.602, 6.054, 24.9], [10.18, 4.306, 26.721], [9.376, 3.045, 20.162], [2.121, 7.805, 26.666], [5.713, 0.873, 20.125], [9.848, 6.056, 24.907], [7.435, 3.54, 19.5], [7.648, 9.669, 22.429], [2.997, 0.703, 22.999], [3.488, 4.303, 25.185], [5.752, 6.286, 22.081], [4.145, 6.277, 20.177], [2.074, 2.554, 24.702], [2.131, 4.947, 15.788], [2.121, 4.299, 26.659], [3.668, 6.076, 22.193], [3.489, 0.802, 25.185], [8.735, 4.304, 25.2], [10.181, 0.804, 26.719], [9.85, 2.556, 24.907], [0.826, 9.55, 26.292], [1.718, 6.492, 21.454], [8.738, 0.803, 25.197], [2.121, 0.8, 26.656], [4.73, 2.476, 21.858], [6.082, 6.977, 19.895], [2.071, 6.058, 24.706], [10.178, 7.8, 26.724], [7.323, 2.558, 24.713], [7.172, 3.611, 14.279], [9.725, 8.709, 17.404], [6.991, 2.181, 16.331], [4.764, 10.113, 16.223], [8.913, 5.403, 16.986], [5.53, 6.222, 18.01], [10.362, 0.93, 16.612], [1.257, 0.326, 14.562], [2.935, 4.061, 20.617], [9.571, 8.134, 14.671], [2.009, 2.202, 16.11], [2.31, 9.619, 20.634], [9.694, 6.29, 21.595], [0.643, 0.508, 19.343], [2.836, 10.375, 18.343], [0.801, 1.448, 15.513], [7.196, 9.98, 17.1], [5.516, 7.033, 13.321], [6.144, 3.01, 15.297], [4.033, 9.261, 17.554], [9.842, 4.919, 15.879], [5.422, 3.675, 19.34], [7.997, 6.505, 16.463], [0.129, 2.669, 14.813], [7.989, 1.538, 18.669], [3.974, 4.609, 19.449], [0.377, 7.204, 21.428], [2.14, 0.307, 19.683], [5.857, 1.577, 21.509], [3.208, 4.711, 17.972], [1.707, 8.192, 14.253], [6.356, 0.475, 15.839], [7.864, 7.947, 19.005], [0.439, 8.407, 22.4], [2.691, 1.561, 20.282], [0.466, 3.477, 17.728], [5.336, 4.135, 15.904], [9.524, 7.722, 18.675], [0.949, 3.863, 16.113], [4.06, 6.664, 12.285], [5.334, 1.83, 14.742], [7.233, 10.314, 14.653]]}, "structure_after_r2SCAN": {"cell_angstrom": [10.5, 10.5, 32.0], "elements": "O O O O Si O O Si Si Si O O Si O O O O Si Si O O O O O Si Si O Si O O O O O Si Si Si O Si Si Si Si O O O O O O Si O O O O O O O O O O Si Si Si O O Si O O Si O O O Si O O O O O Hf O O Hf O O O O Hf O O O O O O O Hf O Hf O Hf O O Hf O O Hf Hf Hf Hf O Hf Hf O O Hf O O Hf O O O O O O Hf Hf O Hf O O O O O Hf Hf Hf O O Hf O Hf O O Hf O O O O O O O P O O O O O O O O O O P O V P V O O O O O V P P P O O V O O O O O V V O O O", "tags": "101101000001100010010001011001010111111110001101100101011110111010010001211112222122122111112211122211121112211212122121211121121212222212211222111111111111111111111111111111111111111111", "positions_angstrom": [[2.389, 6.211, 10.372], [8.428, 9.501, 7.423], [1.207, 2.646, 9.611], [0.153, 6.384, 12.843], [6.46, 1.243, 5.946], [6.464, 5.607, 12.75], [7.334, 5.438, 5.663], [0.918, 10.482, 6.461], [5.293, 10.36, 8.191], [8.407, 6.592, 6.122], [3.147, 2.494, 6.029], [8.744, 4.605, 12.182], [5.813, 8.644, 10.44], [2.041, 4.934, 6.0], [6.105, 4.55, 7.913], [6.341, 0.931, 7.539], [5.293, 10.105, 9.798], [0.314, 2.493, 8.273], [7.405, 8.448, 8.118], [2.234, 10.413, 10.0], [0.814, 1.424, 7.183], [8.409, 8.034, 5.291], [5.873, 8.886, 7.73], [4.727, 5.062, 10.233], [0.693, 5.272, 6.867], [1.857, 9.582, 13.374], [4.566, 1.295, 11.379], [3.574, 0.929, 6.075], [9.287, 2.164, 8.666], [5.36, 2.663, 9.456], [3.861, 0.274, 7.55], [3.113, 9.961, 12.464], [2.281, 0.068, 5.562], [0.889, 9.665, 9.321], [0.367, 7.828, 13.484], [10.208, 5.201, 11.836], [6.879, 7.771, 14.315], [1.013, 6.6, 9.637], [9.027, 1.244, 10.013], [7.271, 4.207, 12.673], [3.065, 0.606, 11.29], [7.872, 6.982, 7.614], [10.147, 10.115, 5.512], [5.003, 0.852, 5.276], [5.929, 8.472, 12.036], [0.776, 8.165, 9.873], [0.218, 3.897, 7.532], [5.971, 1.955, 10.773], [2.011, 1.713, 11.864], [9.927, 5.966, 6.096], [1.153, 6.205, 8.095], [4.647, 7.63, 9.909], [7.592, 0.254, 5.286], [0.506, 9.18, 12.521], [3.555, 4.084, 8.04], [7.418, 1.165, 10.388], [4.72, 6.686, 14.667], [6.503, 3.107, 11.798], [0.816, 2.566, 11.2], [6.264, 4.364, 6.281], [3.943, 6.402, 10.696], [9.983, 10.426, 9.714], [10.279, 5.791, 10.33], [4.898, 4.13, 8.954], [9.81, 1.942, 11.276], [6.743, 2.852, 5.832], [3.355, 4.049, 6.414], [0.78, 3.997, 11.936], [0.94, 9.397, 7.665], [4.732, 4.597, 5.726], [8.635, 9.6, 5.814], [7.291, 8.416, 9.747], [4.976, 9.504, 24.67], [6.762, 8.669, 20.686], [0.587, 7.841, 19.716], [7.749, 5.4, 20.119], [7.39, 10.097, 19.086], [7.745, 0.758, 26.43], [2.447, 9.503, 24.464], [1.205, 2.505, 26.052], [7.744, 7.761, 26.441], [10.072, 6.028, 17.883], [7.744, 4.254, 26.436], [5.301, 4.259, 26.478], [4.441, 5.779, 16.461], [5.301, 7.753, 26.481], [4.98, 2.507, 24.665], [8.601, 7.798, 22.817], [9.173, 0.698, 22.807], [8.994, 4.24, 22.796], [3.7, 4.295, 22.87], [5.53, 8.882, 18.417], [6.45, 2.505, 26.058], [10.223, 9.504, 24.673], [8.162, 8.364, 15.587], [8.465, 4.199, 17.461], [9.61, 2.493, 22.014], [5.302, 0.757, 26.481], [7.696, 6.014, 24.481], [6.448, 9.504, 26.062], [6.436, 0.453, 22.332], [3.843, 7.897, 22.774], [10.276, 1.842, 18.395], [1.199, 6.005, 26.054], [2.984, 2.518, 22.075], [2.583, 9.351, 22.423], [8.806, 10.141, 20.404], [3.861, 7.755, 24.95], [6.444, 6.006, 26.062], [3.607, 7.719, 16.988], [1.028, 2.394, 21.92], [9.108, 7.757, 24.963], [7.481, 2.434, 21.117], [7.694, 9.506, 24.477], [8.105, 5.96, 22.266], [4.978, 6.007, 24.662], [10.557, 4.259, 26.483], [9.691, 3.042, 19.976], [2.498, 7.758, 26.428], [6.035, 0.838, 19.901], [10.224, 6.009, 24.669], [7.744, 3.517, 19.298], [7.985, 9.615, 22.204], [3.367, 0.641, 22.766], [3.864, 4.256, 24.946], [6.098, 6.237, 21.839], [4.441, 6.225, 19.997], [2.451, 2.508, 24.464], [2.388, 4.939, 15.62], [2.498, 4.252, 26.421], [4.004, 6.033, 22.015], [3.866, 0.755, 24.947], [9.112, 4.257, 24.961], [10.558, 0.757, 26.481], [10.227, 2.509, 24.669], [1.203, 9.503, 26.054], [2.062, 6.456, 21.237], [9.115, 0.756, 24.958], [2.498, 0.753, 26.418], [5.064, 2.437, 21.639], [6.392, 6.921, 19.711], [2.448, 6.012, 24.468], [10.555, 7.753, 26.485], [7.7, 2.511, 24.475], [7.312, 3.577, 14.202], [10.018, 8.675, 17.212], [7.084, 2.12, 16.231], [4.994, 9.948, 15.971], [9.195, 5.344, 16.761], [5.768, 6.192, 17.818], [10.697, 0.899, 16.514], [1.532, 0.268, 14.463], [3.213, 4.012, 20.453], [9.718, 8.158, 14.536], [2.301, 2.197, 15.912], [2.69, 9.572, 20.405], [10.03, 6.281, 21.318], [0.968, 0.479, 19.213], [3.129, 10.39, 18.117], [1.081, 1.413, 15.377], [7.428, 9.974, 16.891], [5.605, 7.04, 13.255], [6.269, 2.953, 15.187], [4.261, 9.196, 17.37], [10.132, 4.873, 15.653], [5.72, 3.654, 19.154], [8.244, 6.405, 16.233], [0.373, 2.593, 14.664], [8.335, 1.49, 18.463], [4.254, 4.559, 19.294], [0.729, 7.179, 21.171], [2.478, 0.281, 19.494], [6.188, 1.534, 21.289], [3.433, 4.633, 17.842], [1.867, 8.134, 14.148], [6.521, 0.409, 15.612], [8.141, 7.884, 18.74], [0.782, 8.391, 22.13], [3.047, 1.53, 20.078], [0.771, 3.48, 17.559], [5.432, 4.063, 15.763], [9.829, 7.685, 18.474], [1.226, 3.836, 15.952], [4.127, 6.639, 12.269], [5.507, 1.766, 14.571], [7.43, 10.278, 14.442]]}, "run_times": ["melt and quench of 2 cells with the learned potential PET-MAD, 64 runs (186 atoms): 2,482 to 6,458 s each on 4 vCPUs (AMD EPYC, Intel Xeon).", "r²SCAN relaxation, 127 runs (186 atoms): 178 to 1,046 s each on 16 vCPUs (AMD EPYC, Intel Xeon).", "HSE06 single point, 4 runs (186 atoms): 775 to 1,343 s each on 16 vCPUs (AMD EPYC, Intel Xeon)."]}